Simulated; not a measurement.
{"formula": "AgCrZrS4", "space_group": "Imma", "property": "band gap and magnetic moments under pressure", "method": {"name": "r²SCAN, from cells of slightly less and more volume with the shape and atoms relaxed, at 0 K", "program": "dft", "known_error": "In our tests of r²SCAN on nine mostly stiff crystals without moments, the gap's dE/d ln V was on average 1.0 eV from the measured one and its dE/dP 7 meV per GPa, though a soft crystal's error per GPa can be many times that, and those tests say nothing of a magnet's slopes."}, "notes": ["The remaining notes are on the crystal's structure and ground state.", "r²SCAN can choose the wrong magnetic order, or give one to a crystal that really has none."], "caution": "The crystal's structure or ground state is in some doubt; see the notes after the results.", "structure": {"cell": {"a": 7.368, "b": 7.526, "c": 10.385}, "sites": [["Ag", "4e", 0, 0.25, 0.6387], ["Cr", "4c", 0.25, 0.25, 0.25], ["Zr", "4a", 0, 0, 0], ["S", "8h", 0, 0.0365, 0.2457], ["S", "8i", 0.2371, 0.25, 0.0137]], "relaxed_in": "r²SCAN", "starting_structure": "a calculated one from the Materials Project"}, "values": {"gap_slope_with_pressure_meV_per_GPa": -28.5, "gap_slope_with_log_volume_eV": 2.25, "least_direct_gap_slope_with_log_volume_eV": 2.25, "log_moment_slope_with_log_volume": 0.42, "hydrostatic_bulk_modulus_GPa": 79.0}, "ground_state": {"method": "r²SCAN", "program": "dft", "energy_above_hull_meV_per_atom": 6, "band_gap_eV": 0.88, "magnetic_order": "antiferromagnetic"}, "notes_on_the_results": {"notes": ["With 2% less and more volume (steps of 0.02 in ln V), and the shape and atoms relaxed, in the same magnetic order, the pressure changes by +1.65 and −1.51 GPa, which is a bulk modulus of 79.0 GPa. Each 1% of volume changes a by 0.35%, b by 0.22% and c by 0.42%.", "The r²SCAN gap changes by −46 meV when squeezed and by +44 meV when stretched, so dE/d ln V is 2.25 eV and dE/dP is −28.5 meV per GPa.", "The gap stays direct, so the least direct gap has nearly the same slope.", "The integral of the spin density's size, which is 0.50 μB per atom, changes by −0.82% when squeezed and by +0.84% when stretched, so d ln m/d ln V is 0.42.", "The remaining notes are on the crystal's structure and ground state.", "The crystal's relaxation began in space group Ima2 with 14 atoms in the primitive cell, and ended within 0.03 Å of the higher symmetry of space group Imma.", "Learned potentials relaxed some other structures of this formula and put them higher, and DFT didn't calculate them, so one may still be lower.", "Without a U, the gap in r²SCAN of a compound with moments on an open d shell can be several times too narrow."]}, "run_times": {"this_property": ["r²SCAN relaxation in a fixed cell, 6 runs (28 atoms, 72 k-points, spin-polarised): from 34 s (1 step) to 87 s (4 steps) on 16 vCPUs (AMD EPYC), summing to 5.4 min.", "r²SCAN single point with band energies, 3 runs (28 atoms, 72 k-points, bands at 33 k-points, spin-polarised): 39 to 40 s each on 16 vCPUs (AMD EPYC), summing to 2.0 min.", "Together these used 2.0 vCPU-hours."]}}